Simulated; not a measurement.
{"formula": "IrBiSb", "space_group": "P2_1/c", "property": "electric field gradients and quadrupole couplings", "method": {"name": "r²SCAN", "program": "dft", "known_error": "These runs use's own PAW data, which differ from the ground state's."}, "notes": ["Spin–orbit coupling is left out, which can move the gradients at and beside Ir, Bi and Sb. In our tests it moved some heavy elements' by next to nothing, and Bi's in Bi₂Se₃ by over half.", "The remaining notes are on the crystal's structure and ground state.", "The crystal lies 73 meV per atom above another structure of this formula, one from Alexandria in space group P2_1/c too but with its atoms arranged differently."], "caution": "Some of these results are doubtful; see the notes after them.", "values": {"sites": {"Ir": {"Vzz_1e21_V_per_m2": 16.4, "asymmetry": 0.56, "isotope": "191Ir", "quadrupole_coupling_size_MHz": 323, "highest_NQR_line_MHz": 169}, "Bi": {"Vzz_1e21_V_per_m2": -24.5, "asymmetry": 0.9, "Vzz_axis": "at 20° to its shortest bond (to Ir)", "isotope": "209Bi", "quadrupole_coupling_size_MHz": 250, "highest_NQR_line_MHz": 38.8}, "Sb": {"Vzz_1e21_V_per_m2": -19.9, "asymmetry": 0.3, "isotope": "121Sb", "quadrupole_coupling_size_MHz": 262, "highest_NQR_line_MHz": 77.2}}}, "structure": {"cell": {"a": 6.6, "b": 5.805, "c": 7.591, "beta": 96.49}, "sites": [["Ir", "4e", 0.214, 0.0007, 0.116], ["Bi", "4e", 0.4345, 0.731, 0.8992], ["Sb", "4e", 0.0628, 0.1861, 0.3891]], "relaxed_in": "r²SCAN", "starting_structure": "a calculated one from the Alexandria database"}, "ground_state": {"method": "r²SCAN", "program": "dft", "energy_above_hull_meV_per_atom": 73, "magnetic_order": "none"}, "notes_on_the_results": {"notes": ["The gradients are for atoms at rest. Vzz is the tensor's principal value of largest size. A coupling is the size of eQVzz/h, for the isotope's tabulated quadrupole moment Q (Stone, IAEA, INDC(NDS)-0833, 2021, and for Bi arXiv:2503.19488).", "By Löwdin's projections in the DFT code, Bi's p orbital along the axis of Vzz holds 1.14 electrons, and the two across it 1.02 each on average. These counts move charge from anions to cations, so they compare only between sites with like neighbours, and to about 0.03 electron. In our tests an imbalance of under 0.2 electron followed the gradient poorly.", "The gradient at Ir is less sure than the known error says.", "At Ir and Sb, a coarser mesh of k-points may change the gradient by up to a quarter, or by 0.04 × 10²¹ V/m² where it is small.", "Where the asymmetry is near 1, Vzz's sign and axis say little."]}, "run_times": {"this_property": ["r²SCAN single point with electric field gradients (12 atoms, 630 k-points): 62 s on 16 vCPUs (Intel Xeon).", "r²SCAN single point with electric field gradients on a coarser k-mesh as a check (12 atoms, 336 k-points): 64 s on 4 vCPUs (Intel Xeon).", "r²SCAN single point (12 atoms, 336 k-points): 34 s on 16 vCPUs (Intel Xeon).", "Together these used 30 vCPU-minutes."]}}